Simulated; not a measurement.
{"formula": "CaNiF5", "space_group": "C2/c", "property": "refractive index and optical absorption", "method": {"name": "r²SCAN+U by independent particles, moved to HSE06's gap, without excitons, local fields, phonons or spin–orbit coupling", "program": "dft", "known_error": "We have no test on magnets, and in our tests on 54 other crystals with direct gaps over 1.2 eV, it missed the refractive index measured below the gap by 3% on average."}, "notes": ["The onsets share the error of HSE06's gap. In our tests on 44 magnetic insulators of 3d metals, HSE06 missed the measured gap, mostly an edge of absorption, by 0.7 eV on average, and was usually too wide.", "Coordinates of k are in the reciprocal axes of the conventional cell.", "The remaining notes are on the crystal's structure and ground state.", "In our tests on five chlorides and bromides, the gap in r²SCAN with a U was up to 1.5 eV too narrow. We have tested no fluoride, whose gap may be several eV too narrow.", "r²SCAN+U can choose the wrong magnetic order, or give one to a crystal that really has none."], "caution": "Some of these results are doubtful; see the notes after them.", "structure": {"cell": {"a": 8.871, "b": 6.215, "c": 7.71, "beta": 115.99}, "sites": [["Ca", "4e", 0, 0.4503, 0.25], ["Ni", "4a", 0, 0, 0], ["F", "4e", 0, 0.077, 0.25], ["F", "8f", 0.0107, 0.2934, 0.9721], ["F", "8f", 0.2226, 0.0163, 0.6146]], "relaxed_in": "r²SCAN+U (U = 2.4 eV on Ni)", "starting_structure": "a calculated one from the Materials Project"}, "values": {"refractive_index_at_long_wavelengths": 1.55, "electronic_permittivity": 2.41, "refractive_index_at_589_nm": 1.58, "refractive_index_at_589_nm_by_polarisation": {"along c": 1.51, "along b": 1.6, "perpendicular to the bc plane": 1.63}, "birefringence_at_long_wavelengths": 0.109, "birefringence_at_589_nm": 0.119, "abbe_number": 28, "onset_of_direct_absorption_at_1_per_μm_eV": 3.65, "onset_above_band_gap_eV": 0.2, "onset_of_direct_absorption_at_10_per_μm_eV": 4.98, "direct_absorption_at_589_nm_per_μm": 0, "efficiency_of_an_ideal_solar_cell_0.5_μm_thick_by_direct_absorption_percent": 0.6}, "ground_state": {"method": "r²SCAN+U", "program": "dft", "energy_above_hull_meV_per_atom": 0, "magnetic_order": "antiferromagnetic"}, "notes_on_the_results": {"notes": ["Every transition is moved up by 1.82 eV, which makes the least direct gap 3.64 eV, as in HSE06. The band gap in HSE06 is 3.45 eV, and without phonons nothing is absorbed between the two.", "The transition across r²SCAN+U's least direct gap, at the zone-boundary point k = (1, 0, −0.5), is forbidden or nearly so: its Kane energy 2|p|²/m is under 0.01 eV. The first transition at that point whose mean Kane energy is 1 eV or more lies 2.94 eV higher.", "Some polarisation reaches 1 per μm at 3.64 eV, and each has done so by 4.24 eV. But they don't all reach it at once until 4.59 eV.", "Up to 11 eV, the mean ε₂, smoothed, has 5 peaks, of which the lowest in energy and the most prominent are 1.1 at 5.5 eV, 1.7 at 6.0 eV, 3.6 at 6.8 eV and 2.1 at 8.4 eV.", "The shift exceeds the gap that it corrects, so the strength of the absorption near the edge is uncertain. Where that absorption is strong, the index is uncertain too, even at long wavelengths. In a magnet one shift for all transitions is crude, and those within an ion's own shell, which colour many such crystals, are missing."]}, "run_times": {"this_property": ["HSE06 single point with band energies (14 atoms, 45 k-points, bands at 7 k-points, spin-polarised): 84 s on 16 vCPUs (AMD EPYC).", "r²SCAN+U single point with independent-particle optics, 2 runs (14 atoms, 245 k-points, spin-polarised): 1.7 min (1 k-point for the optics, 41 empty bands) and 24 min (62 empty bands) on 16 vCPUs (AMD EPYC).", "Together these used 7.3 vCPU-hours."]}}